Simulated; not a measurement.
{"formula": "P2Se5", "space_group": "P2_1/c", "property": "the gap's shift by zero-point motion and by warming, and its slope", "method": {"name": "the gap with temperature, starting from the crystal as relaxed in r²SCAN+rVV10", "program": "VASP 6.6.1; our DFT code; the learned potential PET-OMAD", "settings": {"functional": "r2SCAN"}, "run_in": "r²SCAN", "in_general": "Second-order perturbation theory (Allen, Heine and Cardona, non-adiabatic) shifts the ground state's band edges by PBEsol's or r²SCAN's harmonic phonons, corrected for long polar waves. Thermal expansion comes from a learned potential, which relaxes the crystal itself, and its effect from the ground state's method. Anharmonicity, spin–orbit coupling and excitons are omitted. PBE's zero-point shifts mostly lie within 25% of measured ones (Miglio and others, 2020), and slopes are usually too gentle. A run that names no functional takes r²SCAN where the tool allows that for the crystal, and otherwise PBEsol. In our tests on 15 crystals, r²SCAN's zero-point shifts were 40% over measured ones at the median. PBEsol's shifts are ABINIT's or Quantum ESPRESSO 7.5's, with our own pseudopotentials. r²SCAN's are VASP's, from displaced supercells. Our scripts join the sums and work out α, the expansion, supercells' force constants and, outside ABINIT, the longest waves."}, "structure": {"cell": {"a": 6.954, "b": 20.427, "c": 5.768, "beta": 113.88}, "sites": [["P", "4e", 0.2228, 0.0475, 0.2989], ["P", "4e", 0.2289, 0.1661, 0.7131], ["Se", "4e", 0.0563, 0.692, 0.1417], ["Se", "4e", 0.0667, 0.6058, 0.432], ["Se", "4e", 0.2303, 0.055, 0.693], ["Se", "4e", 0.4906, 0.6916, 0.872], ["Se", "4e", 0.4885, 0.6053, 0.157]], "relaxed_in": "r²SCAN+rVV10", "starting_structure": "a measured one from the Crystallography Open Database"}, "values": {"zero-point_shift_of_the_gap_with_r²SCAN's_phonons_in_meV": null, "shift_of_the_gap_at_300_K_from_the_static_crystal's_with_r²SCAN's_phonons_in_meV": null, "change_of_the_gap_with_temperature_near_300_K_with_r²SCAN's_phonons_in_meV/K": null, "change_of_the_gap_with_temperature_near_300_K_at_a_fixed_lattice_with_r²SCAN's_phonons_in_meV/K": -0.944, "zero-point_shift_of_the_gap_at_a_fixed_lattice_with_r²SCAN's_phonons_in_meV": -123, "shift_of_the_gap_at_300_K_at_a_fixed_lattice_with_r²SCAN's_phonons_in_meV": -335, "band_gap_at_300_K_with_r²SCAN's_phonons_in_eV": null, "Fröhlich_coupling_α_of_the_more_strongly_coupled_carrier_with_r²SCAN's_phonons": 3.1}, "notes_on_the_results": {"notes": ["The gap with temperature, by the non-adiabatic theory of Allen, Heine and Cardona in VASP, with r²SCAN's electrons and harmonic phonons in the ground state's own cell. Between the ground state's band edges this calculation has a gap of 1.37 eV.", "At a fixed lattice, zero-point motion moves the valence edge (at a point near k = (0.04, 0.01, −0.45)) by +33 meV and the conduction edge (at a point near k = (0.07, 0.01, 0.4)) by −90, and so the gap by −123. At 300 K these are +92, −242 and −335 meV.", "For comparison, the long-range field of polar phonons alone would bind a hole by 16 meV (α = 3.1, with ⟨√m⟩² = 3.4 electron masses), and an electron by 10 meV (α = 1.7, with ⟨√m⟩² = 1.5 electron masses). That is Fröhlich's αħω, with ε∞ = 6.8, ε₀ = 8.3 and a mean polar phonon of 6 meV. The Born charges and ε∞ are by perturbation theory in our DFT code, with r²SCAN.", "The phonons' mean energy is 22 meV. The atoms' root mean square displacements along one axis at 0 and 300 K are, in pm: P 5.7 and 16.1; Se 5.4 and 17.6.", "The thermal expansion is left out, since in the learned potential PET-OMAD, which relaxes the structure in place of DFT, some modes change so steeply with strain that the approximation fails by 300 K, as it does near a soft mode or in a very anharmonic crystal. Taken at face value it gives a mean linear coefficient of 24.1 × 10⁻⁶/K. Any expansion would have been doubtful here, as the learned potential that gives it has no dispersion, which layers, chains and molecules need.", "Without the expansion there are no totals. At a fixed lattice, the gap changes by −0.944 meV/K near 300 K.", "The phonons were calculated in one supercell, of 112 atoms and with one wave vector for its electrons, and interpolated to a mesh of 12×4×14, with a correction for longer polar waves. Halving that mesh moves the shifts at 0 and 300 K by 8 and 4 meV, and the slope by 0.01 meV/K. The sum's broadening, of 20 meV, makes the polar phonons' part of the slope a tenth or two too steep. The valence edge's shift was taken 0.04 Å⁻¹ from it, at the nearest point that the sums' meshes hold, which makes it less sure. The conduction edge's shift was taken 0.06 Å⁻¹ from it, at the nearest point that the sums' meshes hold, which makes it less sure."]}, "run_times": {"this_calculation": ["Our DFT code, r²SCAN single point (28 atoms, 48 k-points): 15 s on 16 vCPUs (AMD EPYC).", "Our DFT code, r²SCAN DFPT permittivity and Born charges with their ground state (28 atoms, 48 k-points, further k-points of its own for the field's response): 2.8 min on 16 vCPUs (AMD EPYC).", "The learned potential PET-OMAD, relaxation, and quasi-harmonic phonons in supercells (28-atom unit cell): 2.9 min on 16 vCPUs (AMD EPYC).", "Our DFT code, r²SCAN+rVV10 single point with band energies, 2 runs (28 atoms, 16 k-points): 12 s (bands at 10 k-points) and 24 s (bands at 1 k-point) on 16 vCPUs (Intel Xeon).", "Our DFT code, r²SCAN+rVV10 single point with band energies, 2 runs (28 atoms, 16 k-points): 41 s (bands at 10 k-points) and 51 s (bands at 1 k-point) on 4 vCPUs (Intel Xeon).", "Our DFT code, r²SCAN+rVV10 single point with band energies (28 atoms, 16 k-points, bands at 10 k-points): 3 s on one H100 GPU."]}}